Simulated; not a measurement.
{"formula": "Mn2FeSnN", "space_group": "P4/mmm", "property": "electric field gradients and quadrupole couplings", "method": {"name": "r²SCAN", "program": "dft", "known_error": "In our tests on 74 crystals, none a known magnet or with a U, 83 quadrupole couplings lay typically 10% from the measured ones, but small ones can be far off, and in four salts with nearly degenerate d orbitals Fe's Mössbauer splittings were mostly 1.6 to 3 times too large."}, "notes": ["The gradients are for atoms at rest. Vzz is the tensor's principal value of largest size. A coupling is the size of eQVzz/h, for the isotope's tabulated quadrupole moment Q (Stone, IAEA, INDC(NDS)-0833, 2021).", "Spin–orbit coupling is left out, which can move the gradients at and beside Sn. In our tests it moved some heavy elements' by next to nothing, and Bi's in Bi₂Se₃ by over half.", "The remaining notes are on the crystal's structure and ground state.", "r²SCAN can give a metal moments that are too large, or that the real one lacks, and can choose the wrong order.", "r²SCAN's large moments on Mn made several metals' volumes over 5% too large in our tests.", "r²SCAN puts the magnetic metals Cr, Fe and Co too low in energy beside many of their compounds, so this crystal's energy above the hull may be too high."], "caution": "Some of these results are doubtful; see the notes after them.", "values": {"sites": {"Mn": {"Vzz_1e21_V_per_m2": -5.82, "asymmetry": 0.54, "Vzz_axis": "at right angles to c (towards a neighbouring N)", "isotope": "55Mn", "quadrupole_coupling_size_MHz": 46.4, "highest_NQR_line_MHz": 13.2}, "Fe": {"Vzz_1e21_V_per_m2": 4.81, "asymmetry": 0.05}, "Sn": {"Vzz_1e21_V_per_m2": 5.6, "asymmetry": 0.45}, "N": {"Vzz_1e21_V_per_m2": -0.65, "asymmetry": 0.5, "isotope": "14N", "quadrupole_coupling_size_MHz": 0.321, "highest_NQR_line_MHz": 0.28}}}, "structure": {"cell": {"a": 4.128, "c": 3.877}, "sites": [["Mn", "2e", 0, 0.5, 0.5], ["Fe", "1a", 0, 0, 0], ["Sn", "1c", 0.5, 0.5, 0], ["N", "1b", 0, 0, 0.5]], "relaxed_in": "r²SCAN", "starting_structure": "a calculated one from the Alexandria database"}, "ground_state": {"method": "r²SCAN", "program": "dft", "energy_above_hull_meV_per_atom": 95, "magnetic_order": "ferrimagnetic", "kind_of_order_is_decided_in_this_method": false}, "notes_on_the_results": {"notes": ["By Löwdin's projections, Mn's d orbitals hold 5.66 electrons, and dxy + dx²−y² − (dxz + dyz)/2 − dz² is +0.07, with z along the axis of Vzz. These counts move charge from anions to cations, so they compare only between sites with like neighbours, and to about 0.03 electron. A positive imbalance makes Vzz more positive, but uneven p orbitals, which aren't counted, often outweigh it.", "At Fe, Sn and N, a coarser mesh of k-points may change the gradient by up to a quarter, or by 0.04 × 10²¹ V/m² where it is small.", "The gradients are those of the magnetic state, whose order, uneven filling of the orbitals or slight distortion can give a site a gradient or an asymmetry that the structure's symmetry forbids. Where it makes a site's atoms differ, the largest is given. Vzz runs from −5.82 to −3.13 at Mn. An NQR line leaves out the hyperfine field of that order, which would split it.", "The remaining notes are on the crystal's structure and ground state.", "The magnetic order is undecided, since most of the net moment is that of Fe spins, alone or in chains or layers, on which the other spins' couplings largely cancel, and no order was obtained that differs only in that these alternate.", "In its magnetic order, a distortion strains the crystal by up to 0.8%, which is averaged out in the structure that is given."]}, "run_times": {"this_property": ["r²SCAN single point with electric field gradients, 2 runs (5 atoms, spin-polarised): 47 s (2,662 k-points) and 59 s (5,880 k-points) on 16 vCPUs.", "r²SCAN single point (5 atoms, 1,296 k-points, spin-polarised): 70 s on 4 vCPUs (Intel Xeon).", "Together these used 33 vCPU-minutes."]}}